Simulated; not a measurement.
{"formula": "MnCr2GeS6", "space_group": "R3", "property": "band gap", "method": {"name": "HSE06, without phonons or spin–orbit coupling", "program": "dft", "known_error": "In our tests on 44 magnetic insulators of 3d metals, HSE06 missed the measured gap, mostly an edge of absorption, by 0.7 eV on average, and was usually too wide."}, "notes": ["The least direct gap is taken within one spin.", "HSE06's band edges were sought on its k-mesh, at points where the ground state's bands lie at or near their edges, and where its own levels pointed to a narrower gap. So a place that symmetry doesn't fix is usually taken from those bands, and is only rough.", "HSE06 can open a false gap in a magnetic chalcogenide, pnictide or intermetallic compound of V, Cr, Fe, Co or Ni that is really a metal, or make a real gap far too wide: in one of our tests three times the measured one.", "Coordinates of k are in the reciprocal axes of the conventional cell.", "The remaining notes are on the crystal's structure and ground state.", "r²SCAN can choose the wrong magnetic order, or give one to a crystal that really has none."], "values": {"band_gap_eV": 1.28, "gap_type": "between opposite spins", "valence_top_at": "near k = (0, 0, 0.2)", "conduction_bottom_at": "zone-boundary point k = (0, 0.5, 1)", "least_direct_gap_eV": 1.63, "least_direct_gap_at": "zone-boundary point k = (0.5, 0, 0.5)"}, "structure": {"cell": {"a": 6.093, "c": 16.547}, "sites": [["Mn", "3a", 0, 0, 0], ["Cr", "3a", 0, 0, 0.197], ["Cr", "3a", 0, 0, 0.6993], ["Ge", "3a", 0, 0, 0.5057], ["S", "9b", 0.0404, 0.6852, 0.269], ["S", "9b", 0.0236, 0.3559, 0.7712]], "relaxed_in": "r²SCAN", "starting_structure": "a calculated one from the Alexandria database"}, "ground_state": {"method": "r²SCAN", "program": "dft", "energy_above_hull_meV_per_atom": 118, "band_gap_eV": 0.46, "magnetic_order": "ferrimagnetic"}, "notes_on_the_results": {"notes": ["The valence top is in the minority spin, and the conduction bottom in the other."]}, "run_times": {"this_property": ["HSE06 single point with band energies (10 atoms, 50 k-points, bands at 4 k-points, spin-polarised): 44 s on 16 vCPUs (AMD EPYC)."]}}